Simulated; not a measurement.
{"formula": "Sr4PdIr2O9", "space_group": "P1", "property": "relaxed structure and formation energy", "method": {"name": "r²SCAN", "program": "our DFT code", "known_error": "On oxides and halides in our tests, it missed measured formation enthalpies by 0.07 eV per atom and volumes by 1% on average. Its competing phases and elements may have used any of our builds. Put on one zero, their energies agreed within 0.13 meV per atom in nine of ten, but about one magnetic run in fifty ended in another state."}, "notes": ["A learned potential took the relaxation's first steps, and DFT finished it. No distortion of lower symmetry was looked for, except any that an order of spins or orbitals brings, so the crystal may be unstable against one.", "The values with spin–orbit coupling rest on a further run, with no atom moved. All the others leave it out. In our tests on six compounds, our DFT code and VASP differed by 0.01 eV per atom on average in the coupling's effect on the formation energy.", "The hull is built from a list of measured and predicted phases of these elements, in the same method. Most of those were relaxed by a learned potential and then loosely by DFT, which in a few left the potential's cell as it was.", "In our tests the cohesive energies of 22 transition metals missed by 0.4 eV per atom on average, and a compound carries its elements' errors in proportion.", "A label such as Sr1 counts that element's sites, in the structure's order.", "The formation energy is relative to fcc Sr (ferromagnetic in r²SCAN, unlike the real metal; the moments lower that metal by about 8 meV per Sr atom), fcc Pd (ferromagnetic in r²SCAN, unlike the real metal; the moments lower that metal by about 10 meV per Pd atom), fcc Ir and O₂ molecules.", "Our list of phases has no other structure of this formula, so none was compared."], "caution": "Some of these results are doubtful; see the notes after them.", "values": {"formation_energy_eV_per_atom": -2.011, "energy_above_hull_meV_per_atom": 9, "cohesive_energy_eV_per_atom": 5.2, "band_gap_eV": 0.57, "gap_is_direct": true, "least_direct_gap_eV": 0.57, "density_g_per_cm3": 7.37, "volume_Å3_per_atom": 13.87, "magnetic_order": "none", "formation_energy_with_spin_orbit_eV_per_atom": -2.023, "band_gap_with_spin_orbit_eV": 0.66, "least_direct_gap_with_spin_orbit_eV": 0.66, "dimensions_of_bonding": 3, "is_polar": true, "nearest_neighbours_Å": {"Ir–O": 1.93, "Pd–O": 2.03, "Sr–O": 2.41}, "neighbours": {"Sr1 and Sr9": "9 O at 2.47 to 3.07 Å", "Sr2": "9 O at 2.41 to 3.16 Å", "Sr3 and Sr7": "9 O at 2.47 to 2.90 Å", "Sr4 and Sr6": "10 O at 2.50 to 3.14 Å", "Sr5": "10 O at 2.53 to 3.19 Å", "Sr8 and Sr12": "8 O at 2.43 to 2.92 Å [more O from 3.17 Å]", "Sr10 and Sr11": "8 O at 2.48 to 2.83 Å", "Pd1, Pd2 and Pd3": "4 O at 2.03 to 2.08 Å [PdO₄ square, angles 80 to 100°]", "Ir1, Ir2, Ir3, Ir4, Ir5 and Ir6": "6 O at 1.93 to 2.13 Å and 1 Ir at 2.46 Å [IrO₆ octahedron, uneven bonds, angles 83 to 96°]", "O1, O2, O3, O7, O8, O9, O13, O14 and O15": "2 Ir at 2.02 to 2.13 Å (71 to 75° apart) and 4 Sr at 2.50 to 2.95 Å", "O4 and O11": "1 Ir at 1.99 Å, 1 Pd at 2.03 to 2.04 Å (Ir–O–Pd 92 to 93°) and 4 Sr (1 at 2.47 to 2.49 and 3 at 2.79 to 3.14 Å)", "O5": "1 Ir at 1.98 Å, 1 Pd at 2.04 Å (Ir–O–Pd 93°) and 3 Sr (1 at 2.48, 1 at 2.71 and 1 at 3.08 Å)", "O6": "1 Ir at 1.94 Å and 4 Sr (3 at 2.41 to 2.68 and 1 at 3.07 Å)", "O10, O16, O22 and O27": "1 Ir at 1.93 to 1.97 Å and 4 Sr at 2.43 to 3.04 Å", "O12": "1 Ir at 1.98 Å, 1 Pd at 2.04 Å (Ir–O–Pd 93°) and 4 Sr (2 at 2.47 to 2.67 and 2 at 3.16 to 3.19 Å)", "O17, O18, O19, O20, O23, O24, O25 and O26": "1 Ir at 2.00 to 2.02 Å, 1 Pd at 2.05 to 2.08 Å (Ir–O–Pd 89 to 91°) and 4 Sr at 2.48 to 2.98 Å", "O21": "1 Ir at 1.99 Å and 4 Sr (1 at 2.49, 2 at 2.62 and 1 at 2.71 Å)"}, "shortest_distances_of_other_pairs_Å": {"Pd–Ir": 2.87, "Sr–Pd": 3.15, "Sr–Ir": 3.16, "Sr–Sr": 3.53}, "lowest_mixture_of_other_formulas": [{"formula": "Sr5Ir3O12", "space_group": "P-62m", "share_of_atoms": 0.625, "formation_energy_eV_per_atom": -2.079, "structure_is_by_analogy": true}, {"formula": "Sr3IrO6", "space_group": "P1", "share_of_atoms": 0.312, "formation_energy_eV_per_atom": -2.306, "structure_is_by_analogy": true}, {"formula": "Pd", "share_of_atoms": 0.062}], "energy_above_that_mixture_meV_per_atom": 9}, "structure": {"cell": {"a": 8.038, "b": 9.713, "c": 9.787, "alpha": 60.62, "beta": 89.8, "gamma": 89.93}, "sites": [["Sr", "1a", 0, 0, 0], ["Sr", "1a", 0.0011, 0.7054, 0.6606], ["Sr", "1a", 0.0048, 0.3684, 0.3577], ["Sr", "1a", 0.2517, 0.0255, 0.3385], ["Sr", "1a", 0.254, 0.6938, 0.01], ["Sr", "1a", 0.255, 0.3758, 0.6565], ["Sr", "1a", 0.4979, 0.6691, 0.6742], ["Sr", "1a", 0.5085, 0.382, 0.3221], ["Sr", "1a", 0.5082, 0.0256, 0.0294], ["Sr", "1a", 0.7487, 0.0579, 0.3437], ["Sr", "1a", 0.7527, 0.339, 0.6929], ["Sr", "1a", 0.7559, 0.6895, 0.9882], ["Pd", "1a", 0.5178, 0.9609, 0.7348], ["Pd", "1a", 0.7523, 0.6973, 0.4078], ["Pd", "1a", 0.9884, 0.2929, 0.0753], ["Ir", "1a", 0.0999, 0.7009, 0.3276], ["Ir", "1a", 0.1688, 0.0405, 0.6618], ["Ir", "1a", 0.3381, 0.3642, 0.9958], ["Ir", "1a", 0.4058, 0.7027, 0.3266], ["Ir", "1a", 0.6436, 0.3625, 0.998], ["Ir", "1a", 0.8633, 0.0373, 0.6649], ["O", "1a", 0.0152, 0.8527, 0.8239], ["O", "1a", 0.0137, 0.0534, 0.4879], ["O", "1a", 0.0145, 0.1953, 0.6903], ["O", "1a", 0.182, 0.1956, 0.0184], ["O", "1a", 0.1811, 0.3816, 0.1427], ["O", "1a", 0.216, 0.523, 0.818], ["O", "1a", 0.2505, 0.7094, 0.4938], ["O", "1a", 0.2521, 0.8679, 0.1633], ["O", "1a", 0.2559, 0.5387, 0.3221], ["O", "1a", 0.2928, 0.2187, 0.5046], ["O", "1a", 0.3222, 0.0197, 0.83], ["O", "1a", 0.3273, 0.8945, 0.6429], ["O", "1a", 0.4902, 0.2008, 0.1833], ["O", "1a", 0.4929, 0.5398, 0.9806], ["O", "1a", 0.4932, 0.338, 0.8402], ["O", "1a", 0.5368, 0.7035, 0.1569], ["O", "1a", 0.5549, 0.538, 0.4922], ["O", "1a", 0.5602, 0.858, 0.3396], ["O", "1a", 0.7107, 0.8822, 0.6508], ["O", "1a", 0.713, 0.0129, 0.8412], ["O", "1a", 0.7337, 0.2195, 0.5043], ["O", "1a", 0.7738, 0.5233, 0.8198], ["O", "1a", 0.7931, 0.3779, 0.1537], ["O", "1a", 0.7947, 0.1857, 0.0225], ["O", "1a", 0.9434, 0.858, 0.3348], ["O", "1a", 0.95, 0.5412, 0.4973], ["O", "1a", 0.9724, 0.6909, 0.1613]], "relaxed_in": "r²SCAN", "before_relaxation": {"source": "a guess, made by putting other elements into another crystal's structure, and relaxing or resizing it with learned potentials", "space_group": "P1", "cell": {"a": 8.14, "b": 9.703, "c": 9.764, "alpha": 60.53, "beta": 89.8, "gamma": 89.91}, "sites": [["Sr", "1a", 0, 0, 0], ["Sr", "1a", 0.0001, 0.7033, 0.6629], ["Sr", "1a", 0.0056, 0.3684, 0.3564], ["Sr", "1a", 0.2505, 0.0248, 0.3372], ["Sr", "1a", 0.2536, 0.6932, 0.0115], ["Sr", "1a", 0.2546, 0.3698, 0.6603], ["Sr", "1a", 0.4974, 0.6694, 0.674], ["Sr", "1a", 0.505, 0.3781, 0.3237], ["Sr", "1a", 0.5078, 0.0268, 0.0275], ["Sr", "1a", 0.7505, 0.059, 0.3403], ["Sr", "1a", 0.7523, 0.3391, 0.6911], ["Sr", "1a", 0.7537, 0.6899, 0.9908], ["Pd", "1a", 0.5141, 0.9632, 0.7326], ["Pd", "1a", 0.7521, 0.6976, 0.4073], ["Pd", "1a", 0.9909, 0.2958, 0.0709], ["Ir", "1a", 0.1002, 0.7013, 0.3273], ["Ir", "1a", 0.1658, 0.0381, 0.6623], ["Ir", "1a", 0.34, 0.3639, 0.9951], ["Ir", "1a", 0.4046, 0.7035, 0.3272], ["Ir", "1a", 0.6421, 0.3626, 0.9971], ["Ir", "1a", 0.8625, 0.0367, 0.6639], ["O", "1a", 0.0132, 0.8509, 0.8259], ["O", "1a", 0.014, 0.0412, 0.4915], ["O", "1a", 0.0136, 0.1918, 0.6937], ["O", "1a", 0.1818, 0.203, 0.0086], ["O", "1a", 0.1816, 0.3845, 0.1372], ["O", "1a", 0.2221, 0.5253, 0.8156], ["O", "1a", 0.2489, 0.7107, 0.4927], ["O", "1a", 0.2524, 0.8716, 0.1658], ["O", "1a", 0.2559, 0.5348, 0.332], ["O", "1a", 0.2843, 0.2167, 0.5011], ["O", "1a", 0.3202, 0.0265, 0.8239], ["O", "1a", 0.3259, 0.8973, 0.6417], ["O", "1a", 0.49, 0.1988, 0.1841], ["O", "1a", 0.4918, 0.5354, 0.9887], ["O", "1a", 0.493, 0.3348, 0.8403], ["O", "1a", 0.5308, 0.706, 0.1548], ["O", "1a", 0.557, 0.5403, 0.4871], ["O", "1a", 0.5626, 0.8565, 0.3348], ["O", "1a", 0.7052, 0.89, 0.6467], ["O", "1a", 0.709, 0.0179, 0.8341], ["O", "1a", 0.7369, 0.2199, 0.5001], ["O", "1a", 0.7682, 0.5263, 0.8174], ["O", "1a", 0.7974, 0.3805, 0.1461], ["O", "1a", 0.7987, 0.1942, 0.0146], ["O", "1a", 0.9396, 0.8581, 0.3244], ["O", "1a", 0.9482, 0.5431, 0.4925], ["O", "1a", 0.9774, 0.6875, 0.1608]]}}, "notes_on_the_results": {"notes": ["With a gap as narrow as this crystal's, r²SCAN can put the wrong valley lowest, as it does in Ge.", "Through its 8 to 10 O, each Sr shares faces with 4 to 6 Sr and 2 to 4 Ir, edges with 2 to 4 Sr, 0 to 2 Pd and 0 to 1 Ir, and corners with 4 to 6 Sr, 0 to 4 Pd and 2 to 4 Ir. Through their 4 O, Pd1 and Pd2 each share edges with 4 Sr and 2 Ir, and corners with 8 Sr. Through its 4 O, Pd3 shares edges with 4 Sr and 2 Ir, and corners with 7 Sr. Through their 6 O, Ir1, Ir2 and Ir4 to Ir6 each share faces with 6 Sr and 1 Ir, an edge with 1 Pd, and corners with 6 Sr. Through its 6 O, Ir3 shares faces with 5 Sr and 1 Ir, edges with 1 Sr and 1 Pd, and corners with 6 Sr.", "The relaxed crystal is itself among the listed phases, one built by analogy with a form of Sr₄CuIr₂O₉.", "No moments survive from a start with parallel spins.", "The band gap is direct, at the zone-boundary point k = (0.5, 0.5, 0.5). Here k is in the reciprocal axes of the conventional cell.", "In our tests on compounds of Rh, Ir, Pd, Pt or Au with oxygen or a halogen, so narrow a gap in r²SCAN was typically 45 to 65% narrower than HSE06's, which may itself be too wide."]}, "run_times": {"relaxation_and_ground_state": ["The learned potential PET-MAD, first guess at the structure, which DFT may not use (48 atoms): 30 s on 4 vCPUs (AMD EPYC).", "Our DFT code, r²SCAN single point, 3 runs (48 atoms): from 15 s (3×3×3 k-mesh) to 3.5 min (64 k-points) on 16 vCPUs, summing to 5.7 min.", "Our DFT code, r²SCAN relaxation (48 atoms, 36 k-points, 6 steps): 50 s on 16 vCPUs (AMD EPYC).", "Our DFT code, r²SCAN single point with band energies, 3 runs (48 atoms, 36 k-points): from 39 s (bands at 17 k-points) to 3.6 min (bands at 68 k-points) on 16 vCPUs, summing to 6.1 min.", "Our DFT code, r²SCAN+SOC single point with band energies (48 atoms, 3×3×3 k-mesh, bands at 11 k-points): 90 s on 16 vCPUs (AMD EPYC).", "Together these used 3.8 vCPU-hours."]}}